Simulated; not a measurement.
{"step": "Ti(N(CH3)2)3(Cp)* → Ti(N(CH3)2)3* + (Cp)*", "abbreviations": {"Cp": "cyclopentadienyl, C5H5"}, "face": "C49-TiSi₂(021)", "about": "Part of a network of reactions for the thermal atomic layer deposition of TiSi2 on itself. The slab was cut from the crystal at rev-vdW-DF2's lattice (a = 3.537, b = 13.585, c = 3.572 Å), and is 8.6 Å thick, with its lowest 56% of atoms held and Si outermost. In rev-vdW-DF2 it had the lowest surface energy, by only 0.1%, of 34 endings of 9 low-index faces that aren't polar, each in its smallest cell, at chemical potentials midway between those of the film's equilibria with its two neighbouring solids. In rev-vdW-DF2's tests of this slab with Cl, CO and an adatom, a finer k-mesh than the energies' moved an energy of adsorption by up to 0.010 eV (0.7%), a wider cell (where the site was the same) by 0.01 eV (0.8%), and more held layers by 0.04 eV (3.3%), where the percentages are of those energies' mean size. By rev-vdW-DF2's static energies this ending would take up more Si even at the film's Si-poor limit, so a lone fragment here binds to a face that would probably be partly covered. The solid TiSi2 of a cycle's reactions is the usual form, against which this one's static energy is -0.015 eV an atom in rev-vdW-DF2. The film is taken to be this form of the crystal, though it may grow in another, or be amorphous.", "method": "Plane-wave PAW DFT in our DFT code. rev-vdW-DF2 made the structures and vibrations, from starts that learned potentials proposed, and r²SCAN+rVV10, optB88-vdW and RPBE are single points on those structures. optB88-vdW is close kin to rev-vdW-DF2, so their agreement shows little, and RPBE has no dispersion, so it binds large fragments too weakly. A star marks what is adsorbed. Each fragment is alone in its cell on a clean face, where a film that grows is crowded and rough. Energies are electronic, with no zero-point energy unless they say so. The slab is Ti42Si84, with its lowest 70 atoms held, in a cell of 1.90 nm² by 30 Å, with a dipole correction. Its k-mesh is 2×2 shifted for structures and 2×2 shifted for energies, which are extrapolated from a Gaussian smearing of 0.2 eV. Each energy had a search for lower electronic states. rev-vdW-DF2's also tested for a magnet, and the other methods have spin only where it found one. Wavenumbers are with the slab held still, so by the reduced mass the stretch of a bond to one of its atoms is too low, by up to about half where that atom is much the lighter. Reactants and products are each at their lowest found, and apart, from runs that aren't among those timed here. For a metal complex that any cycle doses, a whole silane, H2, O2, O3 and N2O, that is only among the forms in which it lands from the gas. Free molecules and solids were relaxed in rev-vdW-DF2 too, in cells and meshes of their own, and each method has one cutoff for them and the slab. Atoms count as bonded within 1.22 times the sum of their covalent radii plus 0.1 Å, and hollows of different stacking aren't told apart.", "search": "The learned potential PET-MAD began 32 scans, and refined the lowest, which it also tried at 24 other places. Another learned potential climbed from 32 copies of the lowest tops. DFT tried 4 of the lowest paths, and a lower one may exist. Moves between sites and conformers are taken to be faster than the step. One calculator jumped between all these structures, which is the likely cause of any warning on its trajectory's energy.", "known_errors": ["Against 15 barriers of small molecules on Ru, Rh, Ir and NiAl, derived from measurements (three are those of functionals that match molecular beams, one of them RPBE), the mean absolute error was 0.41 eV (46% of the mean size) in rev-vdW-DF2, 0.50 (55%) in r²SCAN+rVV10, 0.35 (39%) in optB88-vdW and 0.16 (18%) in RPBE. On average rev-vdW-DF2 put the 7 from the gas 0.56 eV (77%) too low, the 5 splittings on the surface 0.29 eV (31%) too low and the 3 recombinations 0.28 eV (22%) too high. In rev-vdW-DF2, 29 differences between them of over 0.2 eV (0.87 on average) were 58% off, and 86% had the right sign. So rev-vdW-DF2 missed our pass mark (0.2 eV and 25%, with differences under 50% off and 85% right in sign). RPBE met it. Trends between faces are barely tested. No measured case had a halogen, a precursor or a large ligand, or was on Mo or a silicide.", "In all 26 whole reactions that were checked against tabulated enthalpies (of metal halides, carbonyls and RuO₄), all four methods put the way from the gaseous precursor to the film too far uphill, by a mean 1.6 to 1.9 eV a molecule (47% to 57% of the mean size). Their spread doesn't show this error, and how it's shared among the steps is unknown.", "A random 162 steps were searched again on PET-MAD alone, about three times as hard and from another seed. In rev-vdW-DF2 its top was over 0.1 eV lower (about 14% of a typical barrier) in 24, and that much higher in 11. Only 10 of the lower ones were converged saddles that lead to the products, and those were at most 0.5 eV lower.", "As a test of the program alone, VASP made r²SCAN+rVV10 single points on the same structures for 1099 steps of smaller fragments without spin. Its barriers differed from our DFT code's by a mean 0.004 eV (0.6% of their mean size), and by at most 0.03."], "outcome": "On the lowest proposed path DFT couldn't converge this step's saddle, so the barrier is only an estimate, which may be too high or too low. The top is no stationary point: DFT relaxed it with its reacting coordinates held where PET-MAD's path was highest, and with springs on any other bond within the adsorbate that was about to part. ", "reaction_energy_eV": {"rev-vdW-DF2": -0.65, "r²SCAN+rVV10": -0.73, "optB88-vdW": -0.5, "RPBE": 0.01, "range": "0.74 eV, 157% of their mean size (0.23 eV without RPBE)", "signs": "too near zero to tell"}, "in_rev-vdW-DF2": {"apart": {"Ti(N(CH3)2)3(Cp)*": "N to 1 Si", "Ti(N(CH3)2)3*": "Ti to 3 Si and 1 Ti; N to 1 Si (×2)", "(Cp)*": "C to 1 Si"}, "at_the_top": {"bonds_to_the_slab_Å": {"Ti1–Si(s)": [2.86], "N6–Si(s)": [1.92], "C33–Si(s)": [2.0]}, "own_bonds_Å": {"Ti1–N6": 2.14, "C2–N6": 1.48, "N6–C7": 1.48, "Ti1–N15": 1.88, "C11–N15": 1.46, "N15–C16": 1.45, "Ti1–N24": 1.92, "C20–N24": 1.45, "N24–C25": 1.45, "C29–C31": 1.38, "C31–C33": 1.49, "C33–C35": 1.47, "C29–C37": 1.43, "C35–C37": 1.38}, "bader_charge_e": -0.44, "bader_charges_e": {"Ti1": 1.75, "C2": 0.3, "N6": -1.35, "C7": 0.28, "C11": 0.29, "N15": -1.1, "C16": 0.34, "C20": 0.34, "N24": -1.08, "C25": 0.33, "C29": -0.03, "C31": -0.16, "C33": -0.55, "C35": -0.07, "C37": -0.03}, "work_function_eV": {"clean": 4.95, "with_it": 3.61}, "moment_of_the_cell_μB": 0.19, "largest_move_of_a_slab_atom_Å": 0.24, "wavenumbers_cm-1": "77i 50 52 57 70 75 95 107 111 124 129 141 147 155 166 190 199 205 214 217 229 251 269 276 281 297 323 326 338 349 359 367 447 490 558 562 568 620 694 734 795 811 868 882 896 904 923 934 946 1007 1026 1029 1034 1040 1052 1053 1061 1063 1090 1091 1091 1102 1122 1124 1129 1167 1195 1222 1233 1263 1371 1374 1377 1380 1382 1386 1400 1402 1407 1414 1419 1421 1426 1430 1432 1440 1442 1447 1451 1454 1489 2698 2862 2870 2871 2881 2890 2905 2909 2914 2922 2940 2941 2943 2972 2980 2998 3019 3032 3041 3050 3102 3111 3123", "structure_Å": "Ti1 0.00 0.00 2.31; C2 -2.93 -1.00 2.65; H3 -2.84 -1.07 3.75; H4 -3.25 0.02 2.37; H5 -3.72 -1.70 2.31; N6 -1.65 -1.34 2.02; C7 -1.30 -2.72 2.43; H8 -1.11 -2.75 3.52; H9 -0.43 -3.09 1.88; H10 -2.14 -3.40 2.20; C11 2.59 0.13 2.98; H12 2.18 1.14 2.79; H13 2.99 0.14 4.01; H14 3.42 -0.02 2.27; N15 1.57 -0.90 2.82; C16 2.07 -2.20 3.19; H17 2.37 -2.21 4.26; H18 2.96 -2.46 2.59; H19 1.32 -2.99 3.04; C20 0.17 0.43 5.29; H21 0.59 1.39 5.65; H22 0.98 -0.29 5.17; H23 -0.52 0.06 6.07; N24 -0.54 0.63 4.04; C25 -1.68 1.50 4.25; H26 -1.36 2.48 4.64; H27 -2.24 1.69 3.33; H28 -2.38 1.06 4.99; C29 0.12 3.95 2.81; H30 1.03 4.23 3.33; C31 -0.02 2.88 1.95; H32 0.82 2.29 1.56; C33 -1.35 2.97 1.30; H34 -1.96 2.04 1.19; C35 -2.01 4.09 1.99; H36 -3.05 4.37 1.84; C37 -1.11 4.69 2.84; H38 -1.29 5.59 3.43; Si(s) -1.58 -0.96 0.13; Si(s) -0.86 3.74 -0.48"}}, "notes": ["Ti(N(CH3)2)3(Cp)* is taken as it lands from the gas, with no full bond from its Ti to the slab. A form with one may be much lower, and may be the one in which it lands on another face.", "Whatever has over nine atoms other than H is in a wider cell than the rest. Each energy is taken against its own cell's clean slab.", "In RPBE the reactant lies above the free molecule at this structure, so that method's rates here mean little."], "run_times": ["a search for a fragment's poses with the learned potential PET-MAD (164 atoms): 1,575 s on 16 vCPUs (AMD EPYC).", "a search for a step's saddles with the learned potential PET-MAD (164 atoms): 4,904 s on 16 vCPUs (Intel Xeon).", "rev-vdW-DF2 search for a saddle and its ends in our DFT code, with the learned potential PET-MAD choosing the steps (164 atoms): 23,182 s on 16 vCPUs (Intel Xeon).", "rev-vdW-DF2 relaxation of a slab in our DFT code (126 atoms): 64 s on 16 vCPUs (AMD EPYC).", "rev-vdW-DF2 single point on a slab in our DFT code, with a search for lower electronic states, 3 runs (126 to 164 atoms): 69 to 683 s each on 16 vCPUs (AMD EPYC, Intel Xeon).", "r²SCAN+rVV10 single point on a slab in our DFT code, with a search for lower electronic states, 2 runs (126 to 164 atoms): 154 to 345 s each on 16 vCPUs (AMD EPYC).", "optB88-vdW single point on a slab in our DFT code, with a search for lower electronic states, 2 runs (126 to 164 atoms): 61 to 393 s each on 16 vCPUs (AMD EPYC, Intel Xeon).", "RPBE single point on a slab in our DFT code, with a search for lower electronic states, 2 runs (126 to 164 atoms): 65 to 251 s each on 16 vCPUs (AMD EPYC, Intel Xeon).", "searches for saddles and their ends with a learned potential, and not DFT (164 atoms): 30 s on one shared H100.", "rev-vdW-DF2 force constants of an adsorbate by finite differences in our DFT code, 7 runs (164 atoms): 1,599 to 4,833 s each on 16 vCPUs (AMD EPYC, Intel Xeon)."]}